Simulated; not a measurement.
{"formula": "SrZrO3", "space_group": "I4/mcm", "property": "point defect", "of": {"defect": "Sr on Zr's site"}, "method": {"name": "r²SCAN supercell at one k-point, searched from several starting structures in PBEsol, corrected for its size, and set against HSE06's band edges", "program": "VASP 6.6.1, with our DFT code for the band edges and the permittivity, and pydefect 0.10.1 for the correction", "known_error": "This sort of defect wasn't checked systematically, but donors' levels deeper than 0.1 eV were 0.4 eV from measured ones on average, and anion vacancies' 0.6 eV; formation energies were 0.5 eV off for Schottky and Frenkel pairs, nearly all in halides, and a like calculation of neutral oxygen vacancies was 0.8 eV off."}, "notes": ["Charges from +4 to −2 were calculated, in a supercell of 60 atoms whose images lie 10.0 Å apart. There, at one mean-value k-point, away from Γ, VASP relaxed 23 defect structures with PBEsol, and then, with r²SCAN, the best at each charge that the defect held. A relaxation stops, often at its first step in the second functional, once it is predicted to gain under 4 meV more in the first or 8 meV in the second, and that gain is counted. One that runs out of steps may have up to 50 meV left. The size correction (after Kumagai and Oba) uses a static permittivity of 30 to 52 by axis.", "Each charge's spin was chosen in PBEsol, at a k-point that splits degenerate levels, so a higher one may be the true one. Only the nearest neighbours are listed, so longer bonds may be left out.", "The remaining notes are on the crystal's structure and ground state.", "A real form can lie above another if it is made at high pressure or temperature. DFT can also misrank two forms, as r²SCAN puts rutile above anatase, and hcp Co above bcc.", "The gap in r²SCAN is typically 20 to 30% too narrow, by our tests."], "caution": "Some of these results are doubtful; see the notes after them.", "values": {"stable_charges": null, "transition_levels": null, "formation_energy_with_fermi_level_at_valence_band_top_eV": null, "formation_energy_with_fermi_level_in_mid_gap_eV": null}, "structure": {"cell": {"a": 5.771, "c": 8.358}, "sites": [["Sr", "4b", 0, 0.5, 0.25], ["Zr", "4c", 0, 0, 0], ["O", "4a", 0, 0, 0.25], ["O", "8h", 0.192, 0.692, 0]], "relaxed_in": "r²SCAN", "starting_structure": "a calculated one from the Materials Project"}, "ground_state": {"method": "r²SCAN", "program": "our DFT code", "energy_above_hull_meV_per_atom": 10, "magnetic_order": "none"}, "notes_on_the_results": {"notes": ["The perfect crystal gains by a distortion that a defect or a carrier set off in another calculation, so it is probably unstable at 0 K, and these numbers are for the undistorted form.", "The band edges are HSE06's, by our DFT code, 5.2 eV apart. Aligned by the mean electrostatic potential, HSE06's valence-band top lies 0.71 eV below r²SCAN's, and its conduction-band bottom 0.29 eV above r²SCAN's, whose gap is 4.22 eV with the supercell's settings. Unless it is said below, a deep level stays put while those edges move, so its depth changes by that edge's shift.", "The defect's levels aren't settled, since at a charge of 0 and −2 the whole cell rearranged. Started from the same rearrangement, the perfect supercell gains nothing that matters in PBEsol, so the rearrangement is the defect's own, and reaches too far for this cell.", "The study goes on without counting those runs of the defect, so none of the numbers below is settled. That leaves no calculated state at a charge of 0 and −2, though one there may be stable. It may lie far lower, so any formation energy below may be far too high, and any charge beyond those that were calculated is a guess. As the Fermi level rises through the gap, the defect's charge goes from +3 to −1. (+3/−1) isn't settled: at a charge of 0, a state that holds its hole may be missing. The charge of +3 may not be stable at all, since the state at a charge of 0 may lie lower.", "At a charge of −1, with one unpaired electron and 83% of the atoms' spin on two O, it has 6 O at 2.30 to 2.41 Å, where Zr had 6 O at 2.09 Å, and one O atom has moved 1.0 Å off its site. At a charge of +3, with one unpaired electron and 84% of the atoms' spin on six O, it has 6 O at 2.31 to 2.48 Å, where Zr had 6 O at 2.09 Å, and lies 0.4 Å off the site, and one O atom has moved 1.6 Å off its site.", "Formation energy, not settled: 2.47 eV with the Fermi level in mid-gap (1.78 eV at the valence-band top and −0.14 eV at the conduction-band bottom), under the conditions of growth that favour the defect most, with chemical potentials, counted from the elements at 0 K, of −4.91 eV for Sr and −9.70 eV for Zr, in equilibrium with O₂ gas at 1000 K and 1 bar and solid Sr₄Zr₃O₁₀ from the Materials Project. Under the conditions that favour it least, it costs 5.61 eV more. Where the energy is below zero, the defect would form until it had moved the Fermi level.", "At a charge of +3 the defect can capture an electron from the conduction-band bottom, which frees 4.20 eV. Its luminescence isn't settled, since its levels aren't, so these numbers are only for information. The atoms then move, by 4.8 amu^½ Å in mass-weighted distance, and give 0.92 eV to phonons, so the emission peaks at 3.27 eV. Of that relaxation, 0.26 eV is the correction for the cell's size, mostly for the ions' polarisation beyond it. The motion and its forces are only those within the cell. By the forces that set off that motion, the phonons' mean energy is 39 meV, and so the Huang–Rhys factor is 24. That makes the band 0.45 eV wide at half its height in the cold, and 0.56 eV at 300 K. The two states' parabolas cross 2.9 eV up, which is the classical barrier to capture without light. Any error in HSE06's gap passes into these energies. This capture is at the level (+3/+2), 1.03 eV above the valence-band top and 4.20 eV below the conduction-band bottom. That isn't among the levels above, since the state at a charge of +2 misses being stable by 0.20 eV where it comes nearest. In that state, with two unpaired electrons and 76% of the atoms' spin on four O, it has 6 O at 2.25 to 2.44 Å, where Zr had 6 O at 2.09 Å, and one O atom has moved 1.6 Å off its site.", "These further numbers aren't settled. States at a charge of 0 and −2 aren't counted, since the whole cell rearranged. If they are counted, then by r²SCAN's own states, at +3, +2, +1, 0, −1 and −2, the metastable (0/−1) lies 0.50 eV above the valence-band top, (+3/−1) lies 0.83 eV above the valence-band top, (−1/−2) lies 1.08 eV above the valence-band top and the uncounted state at a charge of 0 misses being stable by 0.33 eV. The formation energy in mid-gap is then 0.94 eV, under the conditions of growth that favour the defect most.", "The remaining notes are on the crystal's structure and ground state.", "The crystal lies 10 meV per atom above another structure of this formula, a measured one (COD 1528398) in space group Pnma."]}, "run_times": {"this_property": ["Our DFT code, r²SCAN single point (10 atoms, 75 k-points): 4 s on 4 vCPUs (AMD EPYC).", "Our DFT code, HSE06 single point with band energies (10 atoms, 75 k-points, bands at 3 k-points): 31 s on 16 vCPUs (AMD EPYC).", "Our DFT code, r²SCAN single point with band energies (10 atoms, 5×5×5 k-mesh, bands at 4 k-points): 5 s on 4 vCPUs (AMD EPYC).", "Our DFT code, r²SCAN DFPT Γ-point phonons, permittivity and Born charges with their ground state (10 atoms, 75 k-points, further k-points of its own for the field's response): 15 s on 16 vCPUs (AMD EPYC).", "pydefect, finite-size charge corrections, 26 runs: 2 to 3 s each on 4 vCPUs (AMD EPYC), summing to 57 s.", "Its runs, timed or not, include those on the perfect crystal, and any on an element, but not those behind its hull of competing phases."]}}